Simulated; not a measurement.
{"formula": "PaNp2S6", "space_group": "Immm", "property": "Bader charges", "method": {"name": "r²SCAN, with Bader's analysis of the density", "program": "our DFT code", "known_error": "In our tests on over 100 crystals, our DFT code's and VASP's mean charges of an element differed by 0.01 e in the median, and by about 0.3 e at most, in perchlorates, where our DFT code's match a calculation with all the electrons."}, "notes": ["A Bader charge is not an oxidation state: in a salt it's usually smaller, and in an alloy it also counts how the atoms share the space.", "Our own script averages the atoms' charges, and gives any maximum of the density on a bond between two like atoms of a non-metal or metalloid to those atoms.", "Electrons between the atoms, as in an electride, count as an atom's unless the density has a maximum there.", "The values leave out spin–orbit coupling.", "The remaining notes are on the crystal's structure and ground state.", "Few compounds of Pa have been made, so a missing competing phase is likelier than usual.", "A partly filled 5f shell has several states in r²SCAN, and a calculation can end in one that is up to 0.1 eV per atom above the lowest, with another gap and another ranking of the magnetic orders.", "The ground state's moments on neptunium are the spins alone, without the orbital moments that spin–orbit coupling brings. The real moments on neptunium, and their order, may be quite different, or they may vanish.", "r²SCAN puts the filled 5f levels of protactinium and neptunium too high and the empty ones too low, which can close a gap, and then makes its magnetic order unreliable.", "r²SCAN can give a metal moments that are too large, or that the real one lacks, and can choose the wrong order."], "caution": "The crystal's structure or ground state is in some doubt; see the notes after the results.", "structure": {"cell": {"a": 4.68, "b": 6.527, "c": 13.629}, "sites": [["Pa", "2a", 0, 0, 0], ["Np", "4i", 0, 0, 0.3325], ["S", "4h", 0, 0.2608, 0.5], ["S", "8l", 0, 0.2496, 0.1627]], "relaxed_in": "r²SCAN", "starting_structure": "a calculated one from the Alexandria database"}, "values": {"mean_charges_e": {"Pa": 2.37, "Np": 2.02, "S": -1.07}, "mean_basin_volumes_Å3": {"Pa": 18.5, "Np": 19.3, "S": 25.2}}, "ground_state": {"method": "r²SCAN", "program": "our DFT code", "energy_above_hull_meV_per_atom": 0, "magnetic_order": "ferromagnetic", "kind_of_order_is_decided_in_this_method": false}, "notes_on_the_results": {"notes": ["The remaining notes are on the crystal's structure and ground state.", "The magnetic order is undecided, since an order that lay near or below parallel spins in rougher runs has no final run on this structure.", "A distortion to a lower symmetry strains the crystal by up to 1.4% and shifts atoms by up to 0.02 Å, which is averaged out in the structure that is given."]}, "run_times": {"this_property": ["Our DFT code, r²SCAN single point with Bader charges (18 atoms, 288 k-points, spin-polarised): 3.3 min on 16 vCPUs (Intel Xeon)."]}}